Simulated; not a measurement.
{"material": "Fm-3m SrF₂(111) on Im-3m Mo(110)", "what": "A dielectric film's permittivity, and the inverse capacitance of its ideal interface, calculated in r²SCAN+rVV10", "check_against_measurements": "The interface capacitance from this method failed its check against measurements, so it is only an ideal, abrupt interface's and shouldn't be taken for a real device's. On six measured capacitors it did worse than guessing, being about 60 m²/F too low for two of amorphous Al₂O₃, for which sapphire stood in, and from 7 too low to 9 too high for the others. The permittivities were far better than guessing, but also missed the bars that were set beforehand: the static one through a few crystals with soft modes, and the electronic one narrowly.", "cell": {"method": "Both lattices are from r²SCAN+rVV10 in VASP, and the electrode is strained to fit the film. This is the pair's smallest fit, whose faces needn't be those that would grow. The learned potential PET-MAD, with D3's dispersion, relaxed 32 placings and chose the endings and how the two lie. r²SCAN+rVV10 in our DFT code then relaxed the stack to 0.01 eV/Å, within any symmetry that it nearly had, and with the electrode's last 3 Å held where that potential left it. The DFT runs have no spin. It wasn't searched for unstable modes, and nothing tests whether the two would react.", "film": {"bulk_lattice_lengths_A": [5.774, 5.774, 5.774], "atoms": 84, "thickness_between_outer_atoms_A": 21.7, "plane_at_the_interface_before_relaxing": "4 F"}, "electrode": {"bulk_lattice_lengths_A": [3.149, 3.149, 3.149], "atoms": 40, "thickness_between_outer_atoms_A": 8.7, "plane_at_the_interface_before_relaxing": "8 Mo", "strain_in_the_plane": "+4.3% and −1.3%"}, "shortest_distance_across": "2.34 Å, from the electrode's Mo to the film's F"}, "definitions": "The permittivity is along the film's normal. For a film of thickness t, 1/C per area is t/(ε ε₀) plus this one interface's inverse capacitance, and a capacitor's other interface adds its own. t counts from where the film would begin if all its atoms had the density of its middle, and each Å by which that plane is moved into the film adds 11.29/ε m²/F. A negative value only means that the film acts thinner than t. The added oxide thickness is the same quantity in Å of SiO₂. The electrode's imperfect screening is included. A small part of that, the Fermi level's rise within its bands, was worked out from its levels outside the program. Here t counts from 1.52 Å above the electrode's highest atom. Our DFT code's own output counts t from the input's dielectric_boundary, midway between the two sides, and lacks that small part, so it prints another value.", "with_relaxed_ions": {"method": "r²SCAN+rVV10, on 4×3 k-points with 0.15 eV of Gaussian smearing. A charged sheet over the film draws in 3×10¹² electrons per cm², and the values come from a straight line through the potential's change in the film. The ions relax in its field, at 0 K, with the film free along its normal and in shear but clamped in its plane. Constant forces cancel those that the first relaxation left.", "program": "Our DFT code (PAW, 500 eV)", "known_error": "The permittivity was a median of 4% from measurements at room temperature, on 39 crystals, but four of the five measured above 30 came out 18 to 110% too high. The inverse capacitance failed its check, and in trials on about 40 stacks a thicker film, a tighter relaxation or an electrode's finer k-mesh moved it by up to 0.8 m²/F, but for one that then fell into another structure.", "errors_from_the_lines_bend_and_any_leak_alone": {"permittivity": 0.007, "inverse_capacitance_m2_per_F": 0.02}, "static_permittivity": 6.39, "inverse_interface_capacitance_m2_per_F": -2.2, "added_oxide_thickness_A": -0.8}, "with_frozen_ions": {"method": "r²SCAN+rVV10, on 4×3 k-points with 0.15 eV of Gaussian smearing. A charged sheet over the film draws in 3×10¹² electrons per cm², and the values come from a straight line through the potential's change in the film. The ions are frozen.", "program": "Our DFT code (PAW, 500 eV)", "known_error": "The permittivity was 5% too high on average, against 36 measured crystals. This inverse capacitance wasn't compared with measurements. A k-mesh twice as fine moved it by up to 0.3 m²/F on ten electrodes. VASP repeated it within 0.5 on five of the six stacks that had a value in both codes.", "errors_from_the_lines_bend_and_any_leak_alone": {"permittivity": 0.001, "inverse_capacitance_m2_per_F": 0.03}, "electronic_permittivity": 2.18, "inverse_interface_capacitance_m2_per_F": -0.7, "added_oxide_thickness_A": -0.2}, "bulk_crystal": {"method": "The dielectric response of the film's bulk crystal in r²SCAN+rVV10, along the film's normal, at 0 K and in a fixed cell", "program": "our DFT code", "known_error": "Against measurements, the electronic value was 5% too high on average (41 crystals). The static one was a median of 5% off (43), but up to 60% too high where a mode is soft, and over three times too high in rutile.", "pressure_at_this_lattice_GPa": -0.4, "static_permittivity": 6.49, "electronic_permittivity": 2.18}, "structure": {"about": "As relaxed above. The first 84 atoms are the film's.", "cell_in_the_plane_A": [[0.0, 7.072], [-8.165, 0.0]], "symbols": "F Sr F F Sr F F Sr F F Sr F F Sr F F Sr F F Sr F F Sr F F Sr F F Sr F F Sr F F Sr F F Sr F F Sr F F Sr F F Sr F F Sr F F Sr F F Sr F F Sr F F Sr F F Sr F F Sr F F Sr F F Sr F F Sr F F Sr F F Sr F Mo Mo Mo Mo Mo Mo Mo Mo Mo Mo Mo Mo Mo Mo Mo Mo Mo Mo Mo Mo Mo Mo Mo Mo Mo Mo Mo Mo Mo Mo Mo Mo Mo Mo Mo Mo Mo Mo Mo Mo", "positions_A": "-4.12 2.64 38.63; -4.11 7.36 37.83; -2.07 1.46 36.99; -4.12 0.29 35.35; -2.07 1.46 34.51; -4.12 2.64 33.68; -2.07 1.46 32.02; -4.12 2.64 31.19; -4.12 0.29 30.36; -4.12 2.64 28.69; -4.12 0.29 27.86; -2.07 1.47 27.04; -4.12 0.29 25.37; -2.08 1.47 24.54; -4.12 2.65 23.71; -2.08 1.46 22.05; -4.12 2.65 21.21; -4.11 0.29 20.40; -4.19 2.69 18.71; -4.08 7.34 17.94; -2.05 1.45 17.45; -6.16 6.18 38.63; -6.16 3.82 37.83; -4.12 5.00 36.99; -6.16 3.82 35.35; -4.12 5.00 34.51; -6.16 6.18 33.68; -4.12 5.00 32.02; -6.16 6.18 31.19; -6.16 3.82 30.36; -6.16 6.18 28.69; -6.16 3.82 27.87; -4.12 5.00 27.04; -6.16 3.82 25.37; -4.11 5.00 24.55; -6.16 6.18 23.72; -4.11 5.00 22.05; -6.16 6.18 21.24; -6.16 3.83 20.39; -6.16 6.17 18.78; -6.18 3.85 17.87; -4.25 5.05 16.99; -8.20 2.64 38.63; -8.20 7.36 37.83; -6.16 1.46 36.99; -8.20 0.29 35.35; -6.16 1.46 34.51; -0.03 2.64 33.68; -6.16 1.46 32.02; -8.20 2.64 31.19; -0.03 0.29 30.36; -8.20 2.64 28.69; -0.03 0.29 27.87; -6.16 1.47 27.04; -0.03 0.29 25.37; -6.16 1.47 24.54; -8.20 2.65 23.71; -6.16 1.47 22.05; -0.04 2.66 21.22; -0.03 0.30 20.40; 0.02 2.72 18.71; -8.18 0.32 17.94; -6.06 1.29 16.95; -2.07 6.18 38.63; -2.07 3.82 37.83; -8.20 5.00 36.99; -2.07 3.82 35.35; -0.03 5.00 34.51; -2.07 6.18 33.68; -0.03 5.00 32.02; -2.07 6.18 31.19; -2.07 3.82 30.36; -2.07 6.18 28.69; -2.07 3.82 27.87; -0.03 5.00 27.04; -2.08 3.82 25.37; -0.03 5.00 24.55; -2.07 6.18 23.72; -0.04 5.01 22.05; -2.07 6.17 21.22; -2.08 3.80 20.37; -2.06 6.09 18.74; -2.10 3.81 17.86; -8.15 5.18 16.90; -6.83 3.27 6.00; -0.19 3.71 8.07; -6.82 3.27 10.29; -0.19 3.73 12.46; -6.83 3.28 14.48; -7.85 5.92 6.00; -1.21 6.36 8.07; -7.84 5.93 10.28; -1.20 6.37 12.47; -7.85 5.93 14.68; -0.70 1.50 6.00; -2.23 1.94 8.07; -0.70 1.50 10.27; -2.23 1.93 12.46; -0.75 1.51 14.55; -1.72 4.15 6.00; -3.25 4.60 8.07; -1.73 4.16 10.27; -3.27 4.61 12.48; -1.70 4.14 14.47; -2.75 6.80 6.00; -4.27 0.18 8.07; -2.75 6.80 10.28; -4.28 0.15 12.50; -2.73 6.81 14.53; -3.77 2.38 6.00; -5.30 2.83 8.07; -3.76 2.38 10.28; -5.29 2.82 12.50; -3.74 2.38 14.52; -4.79 5.04 6.00; -6.32 5.48 8.07; -4.79 5.04 10.29; -6.31 5.51 12.53; -4.72 5.02 14.70; -5.81 0.62 6.00; -7.34 1.06 8.07; -5.80 0.62 10.29; -7.34 1.03 12.51; -5.87 0.64 14.71"}, "run_times": ["structure search with the learned potential PET-MAD and D3 (124 atoms): 202 s on 16 vCPUs (AMD EPYC).", "r²SCAN+rVV10 relaxation of the stack in our DFT code (124 atoms): 663 s on 16 vCPUs (AMD EPYC).", "r²SCAN+rVV10 gating of the stack with frozen ions in our DFT code (124 atoms): 795 s on 16 vCPUs (AMD EPYC).", "r²SCAN+rVV10 gating of the stack with relaxed ions in our DFT code (124 atoms): 1,632 s on 32 vCPUs (AMD EPYC).", "r²SCAN+rVV10 dielectric response of the bulk crystal in our DFT code (3 atoms): 11 s on 16 vCPUs (AMD EPYC)."]}